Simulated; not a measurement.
{"formula": "PbBAsO5", "space_group": "P3_1", "property": "Bader charges", "method": {"name": "r²SCAN, with Bader's analysis of the density", "program": "our DFT code", "known_error": "In our tests on over 100 crystals, our DFT code's and VASP's mean charges of an element differed by 0.01 e in the median, and by about 0.3 e at most, in perchlorates, where our DFT code's match a calculation with all the electrons."}, "notes": ["Sites are numbered by element in the order of the structure's list, and are given only where an element's atoms differ by 0.05 e or more.", "A Bader charge is not an oxidation state: in a salt it's usually smaller, and in an alloy it also counts how the atoms share the space.", "Our own script averages the atoms' charges, and gives any maximum of the density on a bond between two like atoms of a non-metal or metalloid to those atoms.", "The values leave out spin–orbit coupling.", "The remaining notes are on the crystal's structure and ground state.", "The gap in r²SCAN is typically 20 to 30% too narrow, by our tests.", "With spin–orbit coupling a gap in r²SCAN is usually too narrow, so it needn't be nearer the real one than the gap without."], "structure": {"cell": {"a": 7.157, "c": 6.932}, "sites": [["Pb", "3a", 0.0029, 0.3994, 0], ["B", "3a", 0.1064, 0.0932, 0.3545], ["As", "3a", 0.0042, 0.4066, 0.4994], ["O", "3a", 0.0533, 0.0079, 0.548], ["O", "3a", 0.1321, 0.3174, 0.3435], ["O", "3a", 0.1634, 0.5879, 0.6609], ["O", "3a", 0.337, 0.1538, 0.3082], ["O", "3a", 0.5326, 0.3954, 0.6831]], "relaxed_in": "r²SCAN", "starting_structure": "a calculated one from the Materials Project"}, "values": {"mean_charges_e": {"Pb": 1.56, "B": 2.44, "As": 2.82, "O": -1.36}, "charges_of_unlike_sites_e": {"O1": -1.62, "O2": -1.37, "O3": -1.22, "O4": -1.38, "O5": -1.23}, "mean_basin_volumes_Å3": {"Pb": 20.6, "B": 1.2, "As": 7.9, "O": 14.6}}, "ground_state": {"method": "r²SCAN", "program": "our DFT code", "energy_above_hull_meV_per_atom": 3, "magnetic_order": "none"}, "run_times": {"this_property": ["Our DFT code, r²SCAN single point with Bader charges (24 atoms, 150 k-points): 26 s on 16 vCPUs (AMD EPYC)."]}}